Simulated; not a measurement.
{"material": "amorphous SiO₂/largely crystalline HfO₂ with an oxide layer of La, at 10.9×10¹⁴ cations/cm²", "family": "thinner and thicker dipole layers between amorphous silica and largely crystalline hafnia", "design": {"dopant": "La", "codopant": null, "share": 50, "cations": 12}, "added_cations_1e14_per_cm2": {"La": 10.88}, "method": "Learned potentials made this structure. NEP89 quenched the two films, and PET-MAD relaxed them, and then, with every mass set to 25 u, melted the middle of the stack at 5000 K, held it at 3200 K for 4.5 ps, cooled it to 1400 K in 9 ps and then to 100 K, and relaxed it. r²SCAN at 500 eV (PAW, Γ point, dipole correction) then relaxed it for up to 12 steps, towards 0.12 eV/Å. Atoms tagged 0 stayed where the potentials put them, and those tagged 2 moved as one body. The undoped stacks' and crystalline oxides' values were calculated beforehand in the DFT code, with the same PAW files. A threshold shift is the vacuum step of a blank, which is the same stack with a layer of HfO₂, less this stack's. The blank's layer has as many cations as this one. What HSE06 adds to the blank is taken from a blank with eight. No cell was tested for whether bonds still join the silica to the hafnia.", "check_against_measurements": "At this dose the method failed its check. With La, Al and Y, mean shifts from the blank were 0.37 V off, where predicting no shift gives 0.29, though the three came out in the measured order. From the stack with no layer, which wasn't the check's zero, they were 0.20 V off. The measured values were interpolated or scaled from other doses, and the other elements and quantities are unchecked at this one. Measured with La alone, in other stacks: −55 mV for each 10¹⁴/cm² (Suarez-Segovia et al., IEEE Electron Device Letters), and −0.35 V from a cap of unknown dose (Sato et al., VLSI Symposium 2008).", "limits": "There is no silicon channel, gate metal or fixed charge, and the layer was put at the interface by hand. The potentials have no explicit long-range electrostatics. PET-MAD's energies favour large dipoles more than r²SCAN's do, so it probably exaggerates differences between layers. The slab's free faces can set its gap. The melt's height is fixed by an assumed volume for each oxide, which the added thickness mostly repeats.", "note": "This is one small glass. Its step scatters from glass to glass by 0.6 to 1.2 V, depending on the layer, so only the mean of many is a prediction. A state's shares are as the DFT code divides it among the atoms, and another division would give other shares.", "zero_of_the_shifts": "The blank only adds HfO₂ to HfO₂, which should shift nothing, yet its vacuum step lies 0.41 ± 0.05 V from that of the stack with no layer, for an unknown cause. So the zero of these shifts is unsure by about that much, and those from the blank were mostly more negative than the measured ones.", "threshold_shift_of_all_cells_V": {"mean": -0.911, "standard_error": 0.063, "cells": 128, "mean_from_the_stack_with_no_layer": -0.501}, "r2SCAN": {"vacuum_step_hafnia_less_silica_eV": -1.24, "slab_gap_eV": 4.309, "highest_filled_state_shares": {"O": 0.92, "Si": 0.02, "Hf": 0.0, "La": 0.06}, "lowest_empty_state_shares": {"O": 0.4, "Si": 0.0, "Hf": 0.59, "La": 0.01}, "threshold_shift_V": -0.537, "largest_force_left_eV_per_angstrom": 0.086, "dopants": {"La": {"effective_coordination_number": 5.66, "oxygen_bond_angstrom": 2.453, "share_of_its_oxygens_on_Si": 0.51, "share_of_its_oxygens_on_Hf": 0.47}}, "Si_O_Si_bridges": 38, "oxygens_on_one_Si": 20, "O_O_bonds": 0}, "structure_from_the_learned_potentials": {"cell_angstrom": [10.5, 10.5, 31.0], "elements": "O O O Si O O Si Si O O O O O O Si O O Si Si O O O Si O O Si Si Si Si O O O Si Si O O O O O O O O O Si O Si O O O O O O Si Si Si O Si O Si O Si O O Si O Si Si O O O O O O O Hf O O O Hf O O O Hf O O O O Hf Hf Hf O Hf Hf Hf O Hf Hf O Hf O Hf Hf O O O Hf Hf O O O O O Hf O O O Hf O O O Hf Hf O Hf O Hf Hf O O O O O O O O O Hf O O O O O O O O La La La O O O O La O O La O La La O La O O O O O La La La La O O O O", "tags": "001010111011001110000110000011110101011110001100110011000111111100001100212122211211121222112121112111212212211112122212222121111112221122221212111111111111111111111111111111", "positions_angstrom": [[1.993, 1.491, 8.827], [4.124, 2.274, 7.43], [4.223, 3.715, 16.948], [9.264, 4.665, 5.905], [5.977, 9.378, 10.142], [5.684, 2.677, 5.398], [4.574, 9.861, 9.47], [5.265, 4.175, 10.174], [7.855, 0.662, 10.308], [8.797, 4.752, 7.46], [9.096, 9.021, 10.057], [0.472, 5.672, 9.538], [2.145, 7.383, 7.89], [10.11, 0.345, 8.582], [10.064, 4.504, 10.351], [5.847, 0.586, 12.193], [3.783, 3.662, 9.51], [0.971, 0.713, 7.819], [4.201, 2.12, 5.824], [4.209, 0.537, 5.462], [8.827, 8.846, 5.915], [1.963, 5.11, 21.018], [8.696, 10.315, 9.165], [0.707, 1.694, 6.536], [6.186, 9.282, 5.895], [2.077, 8.446, 6.657], [9.853, 7.606, 6.225], [4.667, 9.713, 6.283], [5.914, 7.02, 16.213], [8.803, 6.634, 14.523], [7.608, 9.152, 12.146], [6.511, 4.46, 9.101], [0.854, 7.152, 8.854], [4.792, 1.617, 11.455], [7.365, 2.613, 7.529], [9.124, 5.24, 11.455], [4.688, 10.034, 7.871], [0.596, 0.782, 14.446], [5.252, 5.347, 11.267], [1.062, 8.152, 10.096], [2.068, 10.071, 11.687], [10.065, 7.369, 7.851], [2.804, 2.816, 5.251], [7.881, 3.848, 8.447], [4.256, 0.821, 10.138], [6.828, 10.241, 11.217], [1.689, 9.894, 7.262], [1.978, 3.761, 7.528], [3.651, 2.173, 12.439], [2.864, 5.237, 14.41], [3.549, 8.567, 5.982], [7.71, 10.076, 7.918], [4.135, 2.087, 16.749], [2.316, 8.619, 11.048], [2.926, 2.761, 8.397], [8.186, 3.61, 5.232], [1.425, 3.113, 6.143], [3.523, 8.762, 9.948], [9.808, 7.759, 15.127], [6.906, 2.638, 19.202], [9.651, 0.215, 13.972], [2.645, 8.677, 16.51], [8.436, 1.213, 14.198], [9.223, 8.997, 11.686], [9.304, 6.249, 5.489], [7.235, 2.443, 5.907], [7.643, 9.903, 6.308], [7.726, 0.898, 5.616], [9.051, 3.502, 9.529], [9.714, 7.638, 12.25], [0.268, 4.088, 5.572], [0.856, 7.983, 5.674], [8.286, 4.86, 25.715], [1.804, 8.084, 21.73], [1.742, 3.107, 25.339], [9.235, 2.94, 20.032], [8.284, 1.361, 25.711], [0.27, 10.108, 23.954], [9.656, 8.358, 24.24], [3.937, 7.057, 19.8], [6.781, 7.044, 19.615], [0.268, 3.11, 23.952], [3.114, 6.539, 21.652], [0.819, 7.455, 14.613], [9.525, 6.902, 20.033], [2.993, 10.115, 23.756], [4.307, 8.348, 22.111], [1.742, 10.108, 25.341], [1.742, 6.607, 25.335], [6.993, 6.608, 25.343], [4.382, 3.062, 20.015], [8.581, 2.2, 18.021], [4.408, 8.36, 24.238], [0.061, 1.341, 20.363], [3.036, 8.36, 25.707], [3.034, 9.987, 21.681], [8.094, 6.559, 21.514], [6.927, 8.33, 21.867], [6.989, 3.108, 25.34], [2.549, 7.499, 12.192], [2.755, 7.376, 18.043], [3.125, 3.279, 21.536], [0.594, 1.359, 25.767], [6.977, 4.855, 21.066], [3.037, 4.858, 25.706], [9.656, 1.358, 24.24], [7.948, 3.193, 21.581], [5.845, 8.362, 25.768], [5.518, 3.107, 23.95], [1.46, 2.68, 20.633], [9.373, 1.306, 22.093], [2.53, 1.724, 16.698], [5.533, 8.404, 20.404], [2.995, 6.61, 23.752], [3.894, 1.347, 22.024], [5.521, 6.61, 23.953], [4.404, 1.358, 24.24], [0.595, 4.861, 25.765], [6.8, 1.426, 21.571], [8.244, 10.109, 23.756], [6.992, 10.108, 25.34], [9.654, 4.859, 24.24], [8.287, 8.358, 25.713], [5.45, 1.318, 19.838], [0.596, 8.356, 25.766], [0.243, 8.536, 20.59], [7.959, 10.154, 21.642], [0.034, 1.274, 18.378], [4.799, 1.816, 15.267], [6.467, 8.532, 16.533], [9.324, 9.987, 20.115], [8.243, 6.608, 23.757], [0.271, 6.608, 23.946], [5.844, 4.858, 25.764], [6.869, 4.512, 13.696], [9.841, 7.885, 16.74], [4.407, 4.858, 24.236], [5.842, 1.358, 25.766], [2.99, 3.104, 23.753], [3.035, 1.36, 25.715], [1.279, 8.505, 18.854], [8.24, 3.112, 23.756], [4.189, 10.023, 20.052], [5.523, 10.109, 23.947], [6.909, 5.867, 16.824], [8.186, 8.526, 18.151], [4.767, 3.92, 13.969], [5.696, 4.818, 18.692], [7.42, 2.657, 16.491], [9.315, 9.303, 14.717], [9.803, 3.807, 17.454], [9.326, 4.873, 22.057], [0.63, 5.81, 12.86], [5.741, 2.835, 11.0], [1.76, 5.703, 17.9], [1.057, 10.329, 16.784], [9.867, 10.379, 12.332], [1.642, 4.03, 16.204], [7.272, 6.319, 12.444], [0.182, 4.225, 14.503], [8.488, 4.392, 15.384], [5.53, 6.887, 14.622], [8.281, 0.276, 17.379], [6.706, 9.98, 19.861], [9.417, 8.385, 22.166], [1.278, 10.388, 20.948], [3.214, 7.528, 14.459], [6.766, 0.502, 15.637], [0.179, 4.81, 19.582], [1.357, 1.596, 12.181], [4.968, 1.191, 17.837], [0.648, 3.633, 11.198], [4.258, 4.908, 22.155], [4.514, 6.76, 17.082]]}, "structure_after_r2SCAN": {"cell_angstrom": [10.5, 10.5, 31.0], "elements": "O O O Si O O Si Si O O O O O O Si O O Si Si O O O Si O O Si Si Si Si O O O Si Si O O O O O O O O O Si O Si O O O O O O Si Si Si O Si O Si O Si O O Si O Si Si O O O O O O O Hf O O O Hf O O O Hf O O O O Hf Hf Hf O Hf Hf Hf O Hf Hf O Hf O Hf Hf O O O Hf Hf O O O O O Hf O O O Hf O O O Hf Hf O Hf O Hf Hf O O O O O O O O O Hf O O O O O O O O La La La O O O O La O O La O La La O La O O O O O La La La La O O O O", "tags": "001010111011001110000110000011110101011110001100110011000111111100001100212122211211121222112121112111212212211112122212222121111112221122221212111111111111111111111111111111", "positions_angstrom": [[1.993, 1.491, 8.827], [4.124, 2.274, 7.43], [4.51, 3.473, 16.551], [9.264, 4.665, 5.905], [6.013, 9.315, 10.102], [5.684, 2.677, 5.398], [4.606, 9.808, 9.45], [5.296, 4.075, 10.187], [7.921, 0.593, 10.325], [8.797, 4.752, 7.46], [9.06, 8.896, 9.913], [0.494, 5.674, 9.553], [2.145, 7.383, 7.89], [10.11, 0.345, 8.582], [10.207, 4.331, 10.252], [5.905, 0.466, 12.174], [3.817, 3.642, 9.506], [0.971, 0.713, 7.819], [4.201, 2.12, 5.824], [4.209, 0.537, 5.462], [8.827, 8.846, 5.915], [2.258, 4.851, 20.622], [8.716, 10.273, 9.142], [0.707, 1.694, 6.536], [6.186, 9.282, 5.895], [2.077, 8.446, 6.657], [9.853, 7.606, 6.225], [4.667, 9.713, 6.283], [6.24, 6.727, 15.874], [9.394, 6.171, 14.36], [7.688, 9.029, 12.068], [6.551, 4.483, 9.148], [0.854, 7.152, 8.854], [4.861, 1.514, 11.428], [7.365, 2.613, 7.529], [9.372, 4.881, 11.531], [4.688, 10.034, 7.871], [0.754, 0.354, 14.376], [5.284, 5.152, 11.377], [1.055, 8.21, 10.067], [2.309, 9.924, 11.807], [10.065, 7.369, 7.851], [2.804, 2.816, 5.251], [7.881, 3.848, 8.447], [4.264, 0.742, 10.138], [6.892, 10.138, 11.181], [1.689, 9.894, 7.262], [1.978, 3.761, 7.528], [3.757, 2.15, 12.4], [3.045, 5.202, 14.2], [3.549, 8.567, 5.982], [7.71, 10.076, 7.918], [4.444, 1.835, 16.4], [2.393, 8.563, 10.978], [2.926, 2.761, 8.397], [8.186, 3.61, 5.232], [1.425, 3.113, 6.143], [3.55, 8.686, 9.832], [10.137, 7.535, 14.854], [7.249, 2.357, 18.931], [9.83, -0.124, 13.793], [3.072, 8.398, 16.193], [8.711, 1.005, 13.969], [9.282, 8.801, 11.522], [9.304, 6.249, 5.489], [7.235, 2.443, 5.907], [7.643, 9.903, 6.308], [7.726, 0.898, 5.616], [9.089, 3.436, 9.455], [9.677, 7.371, 12.003], [0.268, 4.088, 5.572], [0.856, 7.983, 5.674], [8.569, 4.591, 25.31], [2.112, 7.827, 21.358], [2.024, 2.838, 24.934], [9.568, 2.695, 19.622], [8.566, 1.092, 25.305], [0.553, 9.839, 23.548], [9.939, 8.088, 23.835], [4.251, 6.774, 19.422], [7.094, 6.779, 19.232], [0.551, 2.84, 23.546], [3.408, 6.273, 21.252], [1.122, 7.504, 14.221], [9.833, 6.641, 19.64], [3.276, 9.846, 23.35], [4.615, 8.08, 21.713], [2.025, 9.839, 24.936], [2.025, 6.338, 24.929], [7.276, 6.339, 24.937], [4.682, 2.802, 19.61], [8.88, 1.93, 17.658], [4.691, 8.091, 23.832], [0.376, 1.089, 19.977], [3.319, 8.091, 25.302], [3.332, 9.713, 21.274], [8.393, 6.278, 21.105], [7.225, 8.05, 21.485], [7.272, 2.838, 24.934], [2.678, 7.262, 11.902], [3.104, 7.047, 17.673], [3.43, 3.021, 21.117], [0.876, 1.09, 25.362], [7.275, 4.587, 20.667], [3.319, 4.588, 25.3], [9.939, 1.089, 23.834], [8.233, 2.908, 21.141], [6.128, 8.093, 25.362], [5.801, 2.838, 23.544], [1.782, 2.421, 20.194], [9.661, 1.051, 21.685], [2.852, 1.462, 16.397], [5.843, 8.129, 20.018], [3.278, 6.341, 23.346], [4.208, 1.08, 21.606], [5.804, 6.341, 23.548], [4.686, 1.088, 23.834], [0.878, 4.592, 25.36], [7.083, 1.137, 21.227], [8.527, 9.839, 23.351], [7.274, 9.839, 24.934], [9.937, 4.59, 23.835], [8.569, 8.089, 25.308], [5.737, 1.051, 19.509], [0.878, 8.086, 25.36], [0.556, 8.275, 20.208], [8.264, 9.877, 21.243], [0.316, 0.973, 18.014], [5.084, 1.561, 14.923], [6.74, 8.262, 16.163], [9.63, 9.707, 19.718], [8.526, 6.339, 23.352], [0.554, 6.338, 23.54], [6.127, 4.589, 25.359], [7.159, 4.234, 13.45], [10.264, 7.784, 16.45], [4.69, 4.589, 23.83], [6.125, 1.088, 25.36], [3.272, 2.835, 23.347], [3.318, 1.091, 25.31], [1.675, 8.201, 18.533], [8.523, 2.843, 23.35], [4.483, 9.753, 19.65], [5.805, 9.84, 23.541], [7.273, 5.607, 16.45], [8.473, 8.282, 17.78], [5.008, 3.877, 13.798], [6.071, 4.528, 18.24], [7.667, 2.468, 16.204], [9.321, 8.946, 14.411], [10.174, 3.474, 16.986], [9.61, 4.603, 21.654], [0.934, 5.649, 12.622], [5.827, 2.688, 10.888], [2.052, 5.41, 17.524], [1.429, 9.992, 16.542], [10.059, 10.102, 12.157], [1.941, 3.695, 15.871], [7.516, 6.115, 12.308], [0.718, 3.519, 13.912], [8.923, 3.771, 14.792], [5.846, 6.586, 14.28], [8.49, 0.04, 17.051], [7.005, 9.712, 19.496], [9.717, 8.121, 21.771], [1.57, 10.13, 20.587], [3.53, 7.442, 14.091], [6.967, 0.234, 15.332], [0.484, 4.559, 19.178], [1.47, 1.58, 12.216], [5.312, 0.967, 17.48], [0.903, 3.431, 10.845], [4.547, 4.645, 21.759], [4.869, 6.417, 16.754]]}, "run_times": ["melt and quench of 2 cells with the learned potential PET-MAD, 64 runs (174 atoms): 2,395 to 6,739 s each on 4 vCPUs (AMD EPYC, Intel Xeon).", "r²SCAN relaxation, 128 runs (174 atoms): 139 to 1,175 s each on 16 vCPUs (AMD EPYC, Intel Xeon).", "HSE06 single point, 4 runs (174 atoms): 492 to 1,382 s each on 16 vCPUs (AMD EPYC, Intel Xeon)."]}